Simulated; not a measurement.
{"formula": "HgAsP", "space_group": "C2", "property": "relaxed structure and formation energy", "method": {"name": "r²SCAN+rVV10", "program": "dft"}, "notes": ["The values with spin–orbit coupling rest on a further run, with no atom moved. All the others leave it out.", "The hull is built from a list of measured and predicted phases of these elements, in the same method. Most of those were relaxed by a learned potential and then loosely by DFT, which in a few left the potential's cell as it was.", "The states at the Fermi level are averaged over about 0.1 eV.", "Our list of phases has no other structure of this formula, so none was compared."], "caution": "Some of these results are doubtful; see the notes after them.", "structure": {"cell": {"a": 6.904, "b": 5.561, "c": 7.248, "beta": 103.66}, "sites": [["Hg", "4c", 0.2305, 0, 0.4914], ["As", "4c", 0.0995, 0.4681, 0.8684], ["P", "4c", 0.1012, 0.0421, 0.8994]], "relaxed_in": "r²SCAN+rVV10", "before_relaxation": {"source": "a calculated one from the Alexandria database", "space_group": "C2", "cell": {"a": 7.012, "b": 5.659, "c": 8.046, "beta": 99.67}, "sites": [["Hg", "4c", 0.182, 0, 0.4173], ["As", "4c", 0.1116, 0.6558, 0.8837], ["P", "4c", 0.1082, 0.2318, 0.9116]]}}, "values": {"formation_energy_eV_per_atom": 0.101, "energy_above_hull_meV_per_atom": 101, "cohesive_energy_eV_per_atom": 2.35, "band_gap_eV": 0.0, "states_at_fermi_level_per_eV_per_atom": 0.21, "unenhanced_sommerfeld_coefficient_mJ_per_K2_per_mol_of_atoms": 0.51, "density_g_per_cm3": 7.53, "volume_Å3_per_atom": 22.53, "magnetic_order": "none", "formation_energy_with_spin_orbit_eV_per_atom": 0.102, "band_gap_with_spin_orbit_eV": 0.0, "states_at_fermi_level_with_spin_orbit_per_eV_per_atom": 0.23, "dimensions_of_bonding": 3, "is_polar": true, "nearest_neighbours_Å": {"P–P": 2.25, "As–P": 2.37, "Hg–Hg": 2.79}, "neighbours": {"Hg": "3 Hg (2 at 2.79 and 1 at 3.21 Å), 2 As at 3.11 and 3.27 Å and 2 P at 3.20 and 3.29 Å", "As": "2 P at 2.37 and 2.38 Å, 1 As at 2.60 Å and 2 Hg at 3.11 and 3.27 Å", "P": "1 P at 2.25 Å, 2 As at 2.37 and 2.38 Å and 2 Hg at 3.20 and 3.29 Å"}, "lowest_mixture_of_other_formulas": [{"formula": "As", "share_of_atoms": 0.333}, {"formula": "Hg", "share_of_atoms": 0.333}, {"formula": "P", "share_of_atoms": 0.333}], "energy_above_that_mixture_meV_per_atom": 101}, "notes_on_the_results": {"notes": ["DFT reaches this structure both by itself and after a learned potential has taken the relaxation's first steps. No distortion of lower symmetry was looked for, except any that an order of spins or orbitals brings, so the crystal may be unstable against one.", "The crystal's relaxation moved far from the starting structure.", "The formation energy is relative to solid Hg, grey As and black P (measured enthalpies usually start from red P or else from white P, which lies higher).", "No lower state came from starting with parallel spins.", "Its electrons could fill whole bands, but these overlap the next by at least 1.81 eV."], "on_the_method": {"known_error": "On compounds with a large volume per atom in our tests, it missed measured formation enthalpies by 0.06 eV per atom and volumes by 1.7% on average. Its competing phases and elements may have used any of our builds. Put on one zero, their energies agreed within 0.13 meV per atom in nine of ten, but about one magnetic run in fifty ended in another state."}}, "run_times": {"relaxation_and_ground_state": ["The learned potential PET-MAD, first guess at the structure, which DFT may not use (6 atoms): 13 s on 4 vCPUs (AMD EPYC).", "r²SCAN+rVV10 single point, 5 runs (6 atoms): from 10 s (75 k-points, spin-polarised) to 24 s (240 k-points, spin-polarised, light settings) on 4 vCPUs (AMD EPYC), summing to 82 s.", "r²SCAN+rVV10 relaxation, 3 runs (6 atoms): from 9 s (128 k-points, 5 steps) to 35 s (720 k-points, 8 steps) on 16 vCPUs (AMD EPYC), summing to 78 s.", "r²SCAN+rVV10 relaxation (6 atoms, 96 k-points, 11 steps): 33 s on 4 vCPUs (AMD EPYC).", "r²SCAN+rVV10 single point with band energies (6 atoms, 360 k-points, bands at 458 k-points): 17 s on 16 vCPUs (AMD EPYC).", "r²SCAN+rVV10 single point with density of states (6 atoms, 147 k-points, 1,176-point k-mesh for the density of states): 8 s on 16 vCPUs (AMD EPYC).", "r²SCAN+rVV10+SOC single point with density of states (6 atoms, 147 k-points, 1,176-point k-mesh for the density of states): 32 s on 16 vCPUs (AMD EPYC).", "Together these used 45 vCPU-minutes."]}}